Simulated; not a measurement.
{"formula": "Ba2SnIr3O12", "space_group": "C2", "property": "Bader charges", "method": {"name": "r²SCAN, with Bader's analysis of the density", "program": "our DFT code", "known_error": "In our tests on over 100 crystals, our DFT code's and VASP's mean charges of an element differed by 0.01 e in the median, and by about 0.3 e at most, in perchlorates, where our DFT code's match a calculation with all the electrons."}, "notes": ["Sites are numbered by element in the order of the structure's list, and are given only where an element's atoms differ by 0.05 e or more.", "A Bader charge is not an oxidation state: in a salt it's usually smaller, and in an alloy it also counts how the atoms share the space.", "Our own script averages the atoms' charges, and gives any maximum of the density on a bond between two like atoms of a non-metal or metalloid to those atoms.", "The values leave out spin–orbit coupling.", "The remaining notes are on the crystal's structure and ground state.", "The ground state's band edges weren't searched for again with spin–orbit coupling, so its gap with that may be too wide. The ground state's two gaps alone don't show whether spin–orbit coupling has inverted the bands.", "With spin–orbit coupling a gap in r²SCAN is usually too narrow, unless the bands are inverted, so it needn't be nearer the real one than the gap without.", "The magnetic orders were compared without spin–orbit coupling, which is strong on Ir, and can change which is lowest.", "r²SCAN can choose the wrong magnetic order, or give one to a crystal that really has none."], "caution": "The crystal's structure or ground state is in some doubt; see the notes after the results.", "values": {"mean_charges_e": {"Ba": 1.69, "Sn": 2.56, "Ir": 2.2, "O": -1.04}, "charges_of_unlike_sites_e": {"Ir1": 2.25, "Ir2": 2.17, "O1": -1.13, "O2": -1.0, "O3": -0.9, "O4": -1.15, "O5": -1.1, "O6": -0.96}, "mean_basin_volumes_Å3": {"Ba": 28.0, "Sn": 10.2, "Ir": 11.0, "O": 13.3}}, "structure": {"cell": {"a": 12.383, "b": 7.115, "c": 7.253, "beta": 125.75}, "sites": [["Ba", "4c", 0.1083, 0, 0.3567], ["Sn", "2a", 0, 0.5673, 0], ["Ir", "2b", 0, 0.5768, 0.5], ["Ir", "4c", 0.2478, 0.3282, 0.0053], ["O", "4c", 0.0874, 0.5951, 0.3462], ["O", "4c", 0.1143, 0.7838, 0.6752], ["O", "4c", 0.1149, 0.386, 0.6949], ["O", "4c", 0.1213, 0.7944, 0.0588], ["O", "4c", 0.1333, 0.3527, 0.102], ["O", "4c", 0.177, 0.0776, 0.8972]], "relaxed_in": "r²SCAN", "starting_structure": "a calculated one from the Alexandria database"}, "ground_state": {"method": "r²SCAN", "program": "our DFT code", "energy_above_hull_meV_per_atom": 86, "magnetic_order": "antiferromagnetic"}, "notes_on_the_results": {"notes": ["The remaining notes are on the crystal's structure and ground state.", "The crystal's relaxation began in space group R-3m with 18 atoms in the primitive cell, and didn't keep that symmetry.", "Without a U, the gap in r²SCAN of a compound with moments on an open d shell can be several times too narrow."]}, "run_times": {"this_property": ["Our DFT code, r²SCAN single point with Bader charges (36 atoms, 72 k-points, spin-polarised): 78 s on 16 vCPUs (AMD EPYC)."]}}